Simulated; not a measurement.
{"formula": "Fe3NiIr2", "space_group": "Cmmm", "property": "altermagnetism and spin splitting", "method": {"name": "r²SCAN", "program": "dft", "known_error": "Its classing of a given order agreed with a second analysis for all 137 antiferromagnets in our tests, so it is as sure as the calculated order and structure."}, "notes": ["The values leave out spin–orbit coupling.", "The remaining notes are on the crystal's structure and ground state.", "r²SCAN puts the magnetic metals Cr, Fe and Co too low in energy beside many of their compounds, so one that has been made can seem unstable, most of all where that element is among its competing phases.", "r²SCAN can give a metal moments that are too large, or that the real one lacks, and can choose the wrong order."], "values": {"is_altermagnet": false, "largest_spin_moment_within_a_sphere_μB": 3.17}, "structure": {"cell": {"a": 3.84, "b": 11.447, "c": 3.457}, "sites": [["Fe", "2a", 0, 0, 0], ["Fe", "4i", 0, 0.3363, 0], ["Ni", "2c", 0.5, 0, 0.5], ["Ir", "4j", 0, 0.1633, 0.5]], "relaxed_in": "r²SCAN", "starting_structure": "a calculated one from the Alexandria database"}, "ground_state": {"method": "r²SCAN", "program": "dft", "energy_above_hull_meV_per_atom": 48, "magnetic_order": "antiferromagnetic"}, "notes_on_the_results": {"notes": ["In the calculated order, spins are opposed in all of the Fe1–Fe2 pairs at 2.68 Å and in all of the Fe2–Fe2 pairs at 2.75 Å. An element's sites are numbered as they come in the structure. The real crystal's pattern can be another.", "It isn't an altermagnet, since a translation takes one spin's atoms to the other's, which makes the two spins' bands the same at every k-point. None of the orders that were searched is one."]}}